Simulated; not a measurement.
{"material": "amorphous Ga₀.₆Ta₀.₄O₁.₉ on monolayer MoSe₂", "family": "amorphous insulators on monolayer channels", "design": {"channel": "MoSe2", "host": "Ga", "guest": "Ta", "share": 0.4, "nitrogen": 0}, "what": "one periodic stack of amorphous Ga₀.₆Ta₀.₄O₁.₉ and monolayer MoSe₂, with two interfaces", "formula": "Ga26Mo12Ta18H8O88Se24", "method": "A stack is periodic, with one perfect trigonal prismatic sheet of 12 formula units between the two faces of a film of the insulator. The film was melted and quenched alone by the learned potential PET-MAD, with every mass set to 25 u, and four hydrogens on each face, which extra anions balance (two H₂O in an oxide). Restraints kept it within 21 Å, the anions apart, and each hydrogen on an anion near its face. That potential, with D3's dispersion, laid the sheet on the film and set the stack's height. Then r²SCAN+rVV10 relaxed its atoms for up to about eight steps at Γ, and r²SCAN at one other k-point lined up the sheet and the film's middle by the potentials at their atoms. The insulator's edges are medians over 6 cells of the glass alone, which PET-MAD quenched and r²SCAN relaxed. They are from PBE0 with 1/ε∞ of exact exchange, in one snapshot of PET-MAD's zero-point and 300 K vibrations. The sheet is cut from the 2H crystal, as r²SCAN+rVV10 relaxes that. Its edges are the free sheet's in HSE06, each moved as spin–orbit coupling moves r²SCAN's. The code is our DFT code, but for the crystal, the spin–orbit shifts and the glass's ε∞, which are VASP's.", "check_against_measurements": {"summary": "This method failed its check, against 20 barriers for holes by photoemission on MoS₂ and WS₂ of one or more layers. A change of insulator was 1.31 eV off (root mean square), where 0.5 was allowed and predicting no change gives 1.28. The values were 1.0 eV off, and the worst, one each of TiO₂ and ZnO, 2.5 eV. Three changes of channel on silica were 0.95 eV off, against 0.57. Six conduction edges by internal photoemission were from 0.4 eV too low to 1.4 eV too high. These figures are from before hydrogen was tethered to the anions in the melt. The channel's gap, which the barrier for electrons subtracts, is unchecked, as are the density, the permittivity and the bonds.", "properties": {}}, "caveats": ["The barriers rest on the dipoles of the film's faces, which the potential and the assumed amount of hydrogen set, and the standard errors leave that out. The potential feels no long-range field, and nothing keeps a film unpolarised. So a stack's barriers are for the film's middle, between faces whose own can differ by 2 eV. An insulator that is grown on a sheet may meet it quite differently, and its screening of the sheet's gap isn't included.", "A stack has a gap if r²SCAN gives it over 0.3 eV at its one k-point. The others are averaged in, and the mean is unsound if they are the majority.", "By our own rule, a cell is partly crystallised if its cations' strongest Bragg peak is over half a perfect crystal's. Glassy ones have 0.15 to 0.4 of it, and some lie between.", "The hybrid's gaps of these glasses can miss those of real films by about 2 eV either way. Silica's is 9.9 eV against a measured 8.9 (Afanas'ev and Stesmans, 2000).", "The quick quench leaves defects in some films, such as molecules of water, or silicon with under four anions."], "this_stack": {"electron_barrier_ev": 0.807, "hole_barrier_ev": 3.286, "r2scan_gap_at_one_k_point_ev": 1.981}, "mean_of_all_stacks": {"electron_barrier_ev": 0.911, "hole_barrier_ev": 3.182, "percent_with_a_gap": 100.0}, "partly_crystallised": false, "strongest_bragg_peak_of_the_cations": 0.216, "closest_pair_across_without_hydrogen": {"atoms": "Se–O", "angstrom": 3.02}, "hydrogens_on_no_anion": 0, "oxygens_with_two_or_more_hydrogens": 0, "quench_ps": 15.6, "structure_from_learned_potential": {"lattice_angstrom": [[11.46, 0.0, 0.0], [-5.73, 9.924, 0.0], [0.0, 0.0, 26.863]], "sites_fractional": [["Mo", 0.1497, 0.6356, 0.0535], ["Se", 0.816, 0.3029, 0.9916], ["Se", 0.8162, 0.3013, 0.1145], ["Mo", 0.3162, 0.9691, 0.0532], ["Se", 0.9822, 0.6345, 0.9922], ["Se", 0.9828, 0.6355, 0.1153], ["Mo", 0.1483, 0.1351, 0.0524], ["Se", 0.8172, 0.8034, 0.9924], ["Se", 0.8166, 0.8045, 0.1139], ["Mo", 0.3165, 0.4691, 0.0529], ["Se", 0.9824, 0.1365, 0.9907], ["Se", 0.9831, 0.1366, 0.1146], ["Mo", 0.4834, 0.8027, 0.0533], ["Se", 0.15, 0.4697, 0.9914], ["Se", 0.1504, 0.4689, 0.1146], ["Mo", 0.4814, 0.3011, 0.0532], ["Se", 0.149, 0.9679, 0.9914], ["Se", 0.1497, 0.9699, 0.1147], ["Mo", 0.6488, 0.6361, 0.0532], ["Se", 0.316, 0.3023, 0.991], ["Se", 0.3137, 0.3006, 0.1138], ["Mo", 0.8164, 0.9712, 0.053], ["Se", 0.4835, 0.6365, 0.9915], ["Se", 0.4824, 0.6356, 0.1149], ["Mo", 0.6493, 0.1353, 0.0531], ["Se", 0.3162, 0.802, 0.9918], ["Se", 0.3164, 0.8026, 0.1147], ["Mo", 0.8161, 0.4686, 0.0537], ["Se", 0.4829, 0.1356, 0.9914], ["Se", 0.4826, 0.1357, 0.1147], ["Mo", 0.9837, 0.8023, 0.0534], ["Se", 0.649, 0.4685, 0.9921], ["Se", 0.6482, 0.4687, 0.1144], ["Mo", 0.9832, 0.3024, 0.053], ["Se", 0.6493, 0.9693, 0.9913], ["Se", 0.6493, 0.9695, 0.1149], ["O", 0.6948, 0.661, 0.6994], ["Ga", 0.4598, 0.1305, 0.6995], ["O", 0.0056, 0.6357, 0.5903], ["O", 0.2101, 0.2614, 0.6847], ["O", 0.5164, 0.2381, 0.8303], ["O", 0.457, 0.297, 0.691], ["Ta", 0.8585, 0.3878, 0.2626], ["O", 0.3048, 0.1278, 0.6102], ["Ga", 0.0558, 0.7743, 0.5475], ["Ga", 0.3123, 0.3801, 0.2517], ["Ga", 0.3912, 0.5823, 0.5762], ["O", 0.836, 0.9434, 0.524], ["O", 0.4935, 0.0766, 0.5333], ["Ga", 0.9379, 0.0048, 0.7942], ["O", 0.7616, 0.0922, 0.434], ["O", 0.4983, 0.2885, 0.3716], ["Ga", 0.8465, 0.1755, 0.817], ["Ga", 0.6076, 0.5198, 0.5516], ["O", 0.7888, 0.2654, 0.5041], ["O", 0.598, 0.285, 0.4708], ["Ta", 0.1552, 0.8104, 0.4258], ["O", 0.767, 0.0183, 0.7769], ["O", 0.305, 0.6604, 0.5399], ["O", 0.1392, 0.2831, 0.229], ["O", 0.507, 0.3526, 0.5827], ["Ga", 0.6164, 0.4669, 0.2321], ["Ta", 0.3683, 0.4633, 0.817], ["Ga", 0.797, 0.3229, 0.7156], ["O", 0.6301, 0.1536, 0.7132], ["Ta", 0.8275, 0.4452, 0.4851], ["O", 0.303, 0.5277, 0.2815], ["O", 0.4706, 0.4356, 0.448], ["O", 0.57, 0.7528, 0.2805], ["O", 0.0592, 0.9301, 0.7949], ["O", 0.876, 0.1928, 0.6917], ["Ta", 0.4304, 0.2644, 0.4435], ["Ga", 0.4349, 0.6684, 0.3243], ["O", 0.8027, 0.2349, 0.2992], ["O", 0.7758, 0.4879, 0.8615], ["Ga", 0.6942, 0.7063, 0.2826], ["O", 0.682, 0.6575, 0.5969], ["O", 0.0921, 0.5745, 0.7191], ["O", 0.4936, 0.5764, 0.525], ["O", 0.6451, 0.0229, 0.3453], ["O", 0.2932, 0.0078, 0.8701], ["O", 0.619, 0.7488, 0.4486], ["O", 0.0492, 0.9105, 0.5808], ["Ta", 0.389, 0.8581, 0.5326], ["O", 0.2488, 0.8726, 0.5664], ["O", 0.9241, 0.5206, 0.31], ["Ga", 0.138, 0.8778, 0.8429], ["O", 0.1074, 0.8495, 0.6777], ["O", 0.6948, 0.4007, 0.7565], ["O", 0.3923, 0.9774, 0.6596], ["O", 0.3748, 0.7839, 0.7316], ["O", 0.2996, 0.0747, 0.7379], ["O", 0.7399, 0.6557, 0.2211], ["O", 0.8163, 0.4873, 0.4192], ["O", 0.5217, 0.0723, 0.418], ["O", 0.451, 0.4193, 0.211], ["O", 0.8641, 0.4508, 0.6688], ["Ga", 0.7186, 0.0444, 0.715], ["O", 0.4691, 0.5695, 0.3704], ["Ga", 0.0176, 0.1616, 0.6786], ["O", 0.849, 0.3196, 0.7808], ["O", 0.4146, 0.481, 0.8803], ["Ta", 0.6681, 0.7518, 0.6493], ["O", 0.4297, 0.0762, 0.3074], ["O", 0.8254, 0.9133, 0.6364], ["O", 0.3068, 0.8438, 0.4682], ["O", 0.9478, 0.1114, 0.3429], ["O", 0.9861, 0.1545, 0.8325], ["O", 0.1755, 0.762, 0.807], ["O", 0.1237, 0.3543, 0.5152], ["Ga", 0.9485, 0.5051, 0.3769], ["O", 0.8694, 0.9407, 0.4165], ["Ta", 0.7041, 0.3299, 0.8245], ["Ta", 0.8187, 0.6811, 0.8576], ["O", 0.4698, 0.6726, 0.6355], ["O", 0.0456, 0.7843, 0.4816], ["Ga", 0.4179, 0.18, 0.5553], ["O", 0.9301, 0.3373, 0.3851], ["Ga", 0.6765, 0.5494, 0.7496], ["Ga", 0.4549, 0.5886, 0.4505], ["Ta", 0.6242, 0.1241, 0.4778], ["Ga", 0.4995, 0.4391, 0.3458], ["O", 0.8138, 0.6699, 0.7898], ["Ta", 0.4183, 0.8228, 0.6577], ["Ta", 0.3096, 0.1315, 0.3407], ["O", 0.2945, 0.576, 0.4423], ["O", 0.2647, 0.5503, 0.8019], ["O", 0.7574, 0.5298, 0.523], ["Ta", 0.7426, 0.9205, 0.4655], ["Ta", 0.4631, 0.9743, 0.3551], ["O", 0.2437, 0.6933, 0.6425], ["Ga", 0.3574, 0.3043, 0.6341], ["O", 0.3865, 0.7906, 0.3452], ["Ta", 0.827, 0.1604, 0.3639], ["O", 0.8303, 0.8665, 0.8444], ["O", 0.0271, 0.1524, 0.6075], ["O", 0.0015, 0.0322, 0.7248], ["O", 0.2856, 0.9572, 0.38], ["O", 0.7391, 0.2089, 0.86], ["O", 0.0604, 0.4205, 0.618], ["O", 0.7168, 0.3843, 0.2269], ["Ga", 0.1149, 0.3224, 0.5795], ["Ga", 0.9348, 0.9769, 0.5819], ["O", 0.6716, 0.6419, 0.8988], ["O", 0.4898, 0.8786, 0.5911], ["Ga", 0.205, 0.9458, 0.6245], ["Ta", 0.2222, 0.6659, 0.7657], ["Ga", 0.1722, 0.5177, 0.4909], ["O", 0.6339, 0.5245, 0.2996], ["Ta", 0.9668, 0.9464, 0.3565], ["O", 0.5815, 0.9382, 0.4958], ["O", 0.003, 0.4064, 0.2245], ["O", 0.1332, 0.0401, 0.316], ["O", 0.0313, 0.8483, 0.3889], ["O", 0.6089, 0.8844, 0.6832], ["O", 0.0128, 0.5263, 0.4922], ["O", 0.2613, 0.1645, 0.4039], ["O", 0.8481, 0.8251, 0.3133], ["Ta", 0.0415, 0.556, 0.644], ["Ga", 0.1101, 0.9488, 0.7293], ["O", 0.9935, 0.7678, 0.8834], ["Ga", 0.3057, 0.2398, 0.7357], ["O", 0.2972, 0.4067, 0.5999], ["O", 0.3476, 0.3026, 0.3067], ["O", 0.2759, 0.2836, 0.7967], ["O", 0.3277, 0.1713, 0.499], ["O", 0.5206, 0.5285, 0.7783], ["O", 0.1065, 0.6498, 0.3955], ["H", 0.2118, 0.5109, 0.2817], ["H", 0.0541, 0.355, 0.224], ["H", 0.0912, 0.1989, 0.2467], ["H", 0.7367, 0.699, 0.1906], ["H", 0.2755, 0.0407, 0.9004], ["H", 0.4382, 0.1542, 0.8427], ["H", 0.8153, 0.9125, 0.8714], ["H", 0.5718, 0.5798, 0.8938]]}, "structure_after_r2scan": {"lattice_angstrom": [[11.46, 0.0, 0.0], [-5.73, 9.924, 0.0], [0.0, 0.0, 26.863]], "sites_fractional": [["Mo", 0.1422, 0.6348, 0.0535], ["Se", 0.8091, 0.3025, 0.9914], ["Se", 0.8091, 0.3009, 0.1151], ["Mo", 0.3095, 0.9687, 0.0534], ["Se", 0.9751, 0.6339, 0.9917], ["Se", 0.9761, 0.6345, 0.1158], ["Mo", 0.141, 0.1346, 0.053], ["Se", 0.8105, 0.8035, 0.9925], ["Se", 0.81, 0.804, 0.1143], ["Mo", 0.3097, 0.4685, 0.0529], ["Se", 0.9751, 0.1357, 0.9909], ["Se", 0.976, 0.1364, 0.1153], ["Mo", 0.4761, 0.802, 0.0534], ["Se", 0.1428, 0.4689, 0.9911], ["Se", 0.1436, 0.4685, 0.115], ["Mo", 0.474, 0.3004, 0.0536], ["Se", 0.1421, 0.9678, 0.9915], ["Se", 0.1428, 0.969, 0.1152], ["Mo", 0.6419, 0.6352, 0.0535], ["Se", 0.3085, 0.3009, 0.991], ["Se", 0.3063, 0.3001, 0.1146], ["Mo", 0.8093, 0.9708, 0.0534], ["Se", 0.4767, 0.636, 0.9914], ["Se", 0.4752, 0.6351, 0.1153], ["Mo", 0.642, 0.1354, 0.0532], ["Se", 0.3089, 0.8016, 0.9915], ["Se", 0.3092, 0.8018, 0.1152], ["Mo", 0.8093, 0.4681, 0.0538], ["Se", 0.4754, 0.1354, 0.9913], ["Se", 0.4755, 0.1348, 0.1155], ["Mo", 0.9767, 0.8011, 0.0536], ["Se", 0.6415, 0.4675, 0.9921], ["Se", 0.6414, 0.4672, 0.1151], ["Mo", 0.976, 0.3022, 0.0532], ["Se", 0.6424, 0.969, 0.9912], ["Se", 0.642, 0.9693, 0.1153], ["O", 0.693, 0.6708, 0.7059], ["Ga", 0.4581, 0.1296, 0.6974], ["O", 0.0066, 0.6296, 0.5932], ["O", 0.2058, 0.2543, 0.6824], ["O", 0.5118, 0.2238, 0.8303], ["O", 0.4558, 0.2949, 0.6862], ["Ta", 0.8468, 0.3684, 0.266], ["O", 0.2917, 0.1237, 0.6052], ["Ga", 0.0478, 0.7635, 0.5492], ["Ga", 0.3155, 0.3841, 0.2515], ["Ga", 0.3952, 0.5831, 0.5754], ["O", 0.8428, 0.9472, 0.5175], ["O", 0.49, 0.071, 0.5346], ["Ga", 0.9363, 0.0019, 0.7905], ["O", 0.761, 0.109, 0.441], ["O", 0.5109, 0.2934, 0.3706], ["Ga", 0.8484, 0.1752, 0.8172], ["Ga", 0.6071, 0.515, 0.5506], ["O", 0.7877, 0.2725, 0.5142], ["O", 0.6063, 0.2948, 0.4764], ["Ta", 0.146, 0.8158, 0.427], ["O", 0.7595, 0.0169, 0.7776], ["O", 0.3065, 0.6587, 0.5393], ["O", 0.1387, 0.285, 0.2344], ["O", 0.4993, 0.3442, 0.5776], ["Ga", 0.6194, 0.4672, 0.2292], ["Ta", 0.4032, 0.4864, 0.8195], ["Ga", 0.7889, 0.3235, 0.7169], ["O", 0.627, 0.1513, 0.7109], ["Ta", 0.8338, 0.4488, 0.4899], ["O", 0.3158, 0.5351, 0.2841], ["O", 0.4714, 0.4278, 0.4503], ["O", 0.5889, 0.7671, 0.2873], ["O", 0.0678, 0.94, 0.7947], ["O", 0.8743, 0.1879, 0.691], ["Ta", 0.4417, 0.2603, 0.4408], ["Ga", 0.4467, 0.6747, 0.3273], ["O", 0.7968, 0.2194, 0.3051], ["O", 0.7657, 0.4824, 0.8613], ["Ga", 0.7037, 0.7083, 0.282], ["O", 0.6621, 0.6274, 0.6046], ["O", 0.1065, 0.5745, 0.7214], ["O", 0.5019, 0.583, 0.5244], ["O", 0.6463, 0.0203, 0.3567], ["O", 0.2925, 0.0109, 0.871], ["O", 0.6248, 0.7521, 0.446], ["O", 0.0419, 0.902, 0.581], ["Ta", 0.3846, 0.8549, 0.5313], ["O", 0.2432, 0.8663, 0.5652], ["O", 0.9194, 0.503, 0.3127], ["Ga", 0.1393, 0.8797, 0.843], ["O", 0.1094, 0.8476, 0.6773], ["O", 0.6854, 0.3919, 0.7558], ["O", 0.3919, 0.9825, 0.6546], ["O", 0.3767, 0.8052, 0.7297], ["O", 0.3001, 0.0772, 0.7358], ["O", 0.7454, 0.6567, 0.2208], ["O", 0.8174, 0.4681, 0.4222], ["O", 0.5143, 0.0876, 0.4234], ["O", 0.4537, 0.4266, 0.2107], ["O", 0.8684, 0.4561, 0.6725], ["Ga", 0.7161, 0.0441, 0.7152], ["O", 0.4748, 0.5669, 0.3721], ["Ga", 0.0145, 0.157, 0.6774], ["O", 0.8424, 0.314, 0.7807], ["O", 0.4141, 0.4792, 0.8845], ["Ta", 0.6629, 0.7455, 0.6507], ["O", 0.4408, 0.0751, 0.3109], ["O", 0.812, 0.9016, 0.6283], ["O", 0.2987, 0.8415, 0.4673], ["O", 0.9637, 0.1218, 0.3302], ["O", 0.9925, 0.1563, 0.8259], ["O", 0.1827, 0.7662, 0.8089], ["O", 0.1224, 0.3525, 0.516], ["Ga", 0.9503, 0.4917, 0.3791], ["O", 0.8533, 0.9816, 0.4029], ["Ta", 0.6987, 0.3235, 0.8254], ["Ta", 0.8214, 0.6769, 0.8527], ["O", 0.4675, 0.6747, 0.6351], ["O", 0.0355, 0.7734, 0.4834], ["Ga", 0.4076, 0.1719, 0.5512], ["O", 0.9429, 0.3274, 0.3867], ["Ga", 0.7023, 0.5598, 0.7512], ["Ga", 0.4616, 0.5853, 0.4486], ["Ta", 0.629, 0.1336, 0.4821], ["Ga", 0.5049, 0.4391, 0.3443], ["O", 0.8577, 0.6621, 0.7858], ["Ta", 0.4206, 0.828, 0.6563], ["Ta", 0.3151, 0.132, 0.338], ["O", 0.3002, 0.574, 0.4424], ["O", 0.3105, 0.5828, 0.8004], ["O", 0.767, 0.5439, 0.5243], ["Ta", 0.7365, 0.9267, 0.4633], ["Ta", 0.4639, 0.9745, 0.3616], ["O", 0.2465, 0.6953, 0.6426], ["Ga", 0.3548, 0.2999, 0.6305], ["O", 0.394, 0.7919, 0.3502], ["Ta", 0.8379, 0.1483, 0.3671], ["O", 0.8138, 0.8465, 0.829], ["O", 0.0229, 0.1483, 0.6058], ["O", 0.9932, 0.0201, 0.721], ["O", 0.2823, 0.9557, 0.3801], ["O", 0.7446, 0.2114, 0.8609], ["O", 0.0627, 0.4169, 0.6224], ["O", 0.7079, 0.3726, 0.2311], ["Ga", 0.1133, 0.3219, 0.5805], ["Ga", 0.9336, 0.9755, 0.578], ["O", 0.6829, 0.653, 0.8975], ["O", 0.4888, 0.8785, 0.589], ["Ga", 0.2036, 0.9434, 0.6233], ["Ta", 0.2373, 0.6772, 0.7671], ["Ga", 0.1774, 0.5168, 0.4908], ["O", 0.6355, 0.5259, 0.2978], ["Ta", 0.9742, 0.9612, 0.3514], ["O", 0.5786, 0.9365, 0.4939], ["O", 0.9862, 0.3883, 0.2252], ["O", 0.1402, 0.0347, 0.312], ["O", 0.0357, 0.8879, 0.3993], ["O", 0.6079, 0.8837, 0.6826], ["O", 0.02, 0.5281, 0.4938], ["O", 0.2706, 0.1715, 0.3996], ["O", 0.8615, 0.8197, 0.3137], ["Ta", 0.0465, 0.5549, 0.6479], ["Ga", 0.1112, 0.9471, 0.7289], ["O", 0.9893, 0.7715, 0.8816], ["Ga", 0.3092, 0.2439, 0.7329], ["O", 0.2979, 0.4075, 0.599], ["O", 0.3541, 0.3025, 0.3052], ["O", 0.3098, 0.3156, 0.7913], ["O", 0.3256, 0.152, 0.4919], ["O", 0.5803, 0.5604, 0.7977], ["O", 0.0929, 0.6575, 0.3942], ["H", 0.228, 0.5272, 0.2818], ["H", 0.0476, 0.3479, 0.226], ["H", 0.0901, 0.2135, 0.2584], ["H", 0.7549, 0.7049, 0.1899], ["H", 0.2755, 0.0401, 0.9025], ["H", 0.4317, 0.1441, 0.8447], ["H", 0.7363, 0.8524, 0.8391], ["H", 0.5856, 0.587, 0.8967]]}, "definitions": "The barrier for holes is the channel's valence edge less the insulator's, and that for electrons is the insulator's conduction edge less the channel's. By our own rule, the glass's valence edge passes over one filled level for every 20 anions, which in oxides usually puts it 0.2 to 0.7 eV under the highest, and with nitrogen can put it further. Its conduction edge passes over up to as many empty levels that are spread over fewer than ten atoms.", "run_times": ["r²SCAN and HSE06 on the channel in our DFT code, 2 runs (3 to 12 atoms): 10 to 58 s each on 16 vCPUs (AMD EPYC).", "melt, quench and vibrations of the glass with PET-MAD, 6 runs (110 atoms): 1,133 to 1,298 s each on 4 vCPUs (Intel Xeon).", "r²SCAN relaxation of the glass in our DFT code, 6 runs (110 atoms): 248 to 396 s each on 16 vCPUs (AMD EPYC, Intel Xeon).", "levels of the glass in our DFT code, once with HSE06 and twice with dielectric-dependent PBE0, 6 runs (110 atoms): 344 to 570 s each on 16 vCPUs (AMD EPYC).", "melt and quench of the film with PET-MAD, 16 runs (140 atoms): 1,173 to 3,253 s each on 4 vCPUs (AMD EPYC, Intel Xeon).", "relaxation of the sheet on the film with PET-MAD and D3, 16 runs (176 atoms): 311 to 1,115 s each on 4 vCPUs (AMD EPYC, Intel Xeon).", "r²SCAN+rVV10 relaxation of the stack in our DFT code, 16 runs (176 atoms): 82 to 268 s each on 16 vCPUs (AMD EPYC, Intel Xeon)."]}